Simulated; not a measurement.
{"formula": "SrSO4", "space_group": "Pnma", "property": "phonon spectrum", "method": {"name": "harmonic phonons by finite displacements in r²SCAN", "program": "Our DFT code for the forces and phonopy 4.13 for the interpolation, with our own scripts for the force constants and sums", "known_error": "In our tests of r²SCAN, 11 of 136 crystals with a measured structure had an imaginary mode, and in 7 crystals whose lowest mode was at 20i to 73i cm⁻¹, VASP's lay within 9 cm⁻¹ of it."}, "notes": ["The LO–TO splitting is from Born charges and ε∞ found by perturbation theory in our DFT code with r²SCAN.", "The optical frequencies at Γ are without the shift of the longitudinal modes.", "The zone's boundary is listed only where a wave doubles the cell.", "A negative frequency is an imaginary one.", "Wavevectors q are in the reciprocal axes of the conventional cell.", "The remaining notes are on the crystal's structure and ground state.", "The gap in r²SCAN is typically 20 to 30% too narrow, by our tests."], "caution": "Some of these results are doubtful; see the notes after them.", "values": {"has_imaginary_modes": null, "highest_frequency_cm-1": 1263, "optical_frequencies_at_gamma_cm-1": [-11, 42, 53, 66, 79, 87, 98, 98, 104, 120, 121, 125, 126, 129, 139, 140, 145, 147, 150, 153, 155, 173, 176, 176, 182, 183, 186, 195, 195, 198, 201, 215, 216, 442, 444, 451, 451, 455, 460, 469, 472, 590, 594, 601, 605, 609, 612, 614, 619, 629, 632, 649, 649, 986, 990, 992, 996, 1062, 1063, 1087, 1089, 1108, 1108, 1129, 1156, 1160, 1179, 1190, 1245], "highest_longitudinal_frequency_at_gamma_cm-1": 1263, "frequencies_at_zone_boundary_cm-1": {"q = (1/2, 0, 0)": [26, 26, 54, 54, 61, 61, 66, 66, 89, 89, 106, 106, 117, 117, 124, 124, 128, 128, 139, 139, 148, 148, 150, 150, 166, 166, 184, 184, 190, 190, 198, 198, 202, 202, 247, 247, 443, 443, 452, 452, 460, 460, 467, 467, 592, 592, 602, 602, 613, 613, 615, 615, 640, 640, 650, 650, 988, 988, 995, 995, 1063, 1063, 1088, 1088, 1109, 1109, 1140, 1140, 1175, 1175, 1255, 1255], "q = (1/2, 0, 1/2)": [28, 28, 55, 55, 76, 76, 80, 80, 89, 89, 108, 108, 115, 115, 127, 127, 132, 132, 150, 150, 153, 153, 155, 155, 173, 173, 177, 177, 186, 186, 201, 201, 207, 207, 214, 214, 440, 440, 451, 451, 457, 457, 468, 468, 595, 595, 607, 607, 611, 611, 615, 615, 642, 642, 647, 647, 991, 991, 992, 992, 1066, 1066, 1085, 1085, 1124, 1124, 1141, 1141, 1175, 1175, 1238, 1238], "q = (0, 0, 1/2)": [31, 31, 46, 46, 68, 68, 73, 73, 98, 98, 109, 109, 119, 119, 127, 127, 141, 141, 147, 147, 152, 152, 158, 158, 166, 166, 173, 173, 185, 185, 199, 199, 210, 210, 219, 219, 440, 440, 450, 450, 460, 460, 468, 468, 595, 595, 607, 607, 611, 611, 618, 618, 630, 630, 650, 650, 991, 991, 992, 992, 1066, 1066, 1085, 1085, 1116, 1116, 1164, 1164, 1181, 1181, 1222, 1222], "q = (0, 1/2, 1/2)": [46, 46, 56, 56, 85, 85, 91, 91, 105, 105, 117, 117, 122, 122, 130, 130, 142, 142, 148, 148, 158, 158, 179, 179, 181, 181, 186, 186, 188, 188, 193, 193, 201, 201, 207, 207, 441, 441, 448, 448, 454, 454, 474, 474, 597, 597, 601, 601, 612, 612, 621, 621, 631, 631, 644, 644, 988, 988, 988, 988, 1086, 1086, 1094, 1094, 1112, 1112, 1170, 1170, 1174, 1174, 1202, 1202], "q = (1/2, 1/2, 0)": [59, 59, 59, 59, 78, 78, 78, 78, 107, 107, 107, 107, 117, 117, 117, 117, 147, 147, 147, 147, 167, 167, 167, 167, 188, 188, 188, 188, 195, 195, 195, 195, 198, 198, 198, 198, 444, 444, 444, 444, 467, 467, 467, 467, 600, 600, 600, 600, 616, 616, 616, 616, 638, 638, 638, 638, 988, 988, 988, 988, 1099, 1099, 1099, 1099, 1127, 1127, 1127, 1127, 1196, 1196, 1196, 1196], "q = (0, 1/2, 0)": [59, 59, 69, 69, 76, 76, 90, 90, 101, 101, 101, 101, 115, 115, 130, 130, 143, 143, 148, 148, 159, 159, 166, 166, 182, 182, 191, 191, 192, 192, 197, 197, 201, 201, 203, 203, 441, 441, 448, 448, 456, 456, 477, 477, 598, 598, 603, 603, 614, 614, 618, 618, 630, 630, 643, 643, 988, 988, 989, 989, 1090, 1090, 1101, 1101, 1132, 1132, 1148, 1148, 1166, 1166, 1206, 1206], "q = (1/2, 1/2, 1/2)": [72, 72, 72, 72, 96, 96, 96, 96, 104, 104, 104, 104, 116, 116, 116, 116, 142, 142, 142, 142, 166, 166, 166, 166, 182, 182, 182, 182, 194, 194, 194, 194, 206, 206, 206, 206, 444, 444, 444, 444, 464, 464, 464, 464, 598, 598, 598, 598, 617, 617, 617, 617, 639, 639, 639, 639, 988, 988, 988, 988, 1087, 1087, 1087, 1087, 1140, 1140, 1140, 1140, 1194, 1194, 1194, 1194]}, "dispersion_cm-1": {"(ζ, 0, 0)": {"ζ = 0": [-11, 0, 0, 0, 42, 53, 66, 79, 87, 98, 103, 104, 120, 121, 125, 129, 134, 139, 140, 145, 150, 152, 153, 155, 173, 176, 176, 182, 183, 186, 195, 198, 201, 215, 216, 260, 442, 444, 451, 451, 455, 460, 469, 472, 590, 594, 601, 605, 609, 612, 614, 619, 632, 649, 649, 650, 987, 990, 992, 996, 1062, 1063, 1087, 1089, 1108, 1109, 1129, 1156, 1160, 1190, 1245, 1263], "ζ = 1/4*": [13, 23, 32, 41, 52, 59, 66, 73, 82, 97, 97, 108, 119, 122, 124, 125, 133, 133, 145, 145, 146, 151, 153, 157, 157, 174, 178, 183, 186, 190, 197, 198, 198, 211, 230, 257, 442, 444, 451, 453, 454, 462, 466, 471, 591, 593, 601, 604, 611, 612, 614, 618, 634, 646, 650, 650, 987, 989, 993, 996, 1063, 1063, 1088, 1089, 1108, 1109, 1132, 1151, 1165, 1185, 1248, 1261], "ζ = 1/2": [26, 26, 54, 54, 61, 61, 66, 66, 89, 89, 106, 106, 117, 117, 124, 124, 128, 128, 139, 139, 148, 148, 150, 150, 166, 166, 184, 184, 190, 190, 198, 198, 202, 202, 247, 247, 443, 443, 452, 452, 460, 460, 467, 467, 592, 592, 602, 602, 613, 613, 615, 615, 640, 640, 650, 650, 988, 988, 995, 995, 1063, 1063, 1088, 1088, 1109, 1109, 1140, 1140, 1175, 1175, 1255, 1255]}, "(0, ζ, 0)": {"ζ = 0": [-11, 0, 0, 0, 53, 66, 79, 87, 98, 98, 98, 104, 120, 121, 125, 126, 129, 139, 140, 145, 147, 153, 155, 173, 176, 176, 182, 183, 186, 195, 195, 198, 201, 201, 216, 229, 442, 444, 451, 451, 455, 460, 469, 472, 590, 601, 605, 609, 611, 612, 614, 619, 629, 632, 649, 649, 986, 990, 992, 996, 1063, 1087, 1089, 1108, 1109, 1129, 1156, 1160, 1160, 1179, 1190, 1245], "ζ = 1/24*": [-11, 7, 12, 13, 55, 65, 79, 87, 94, 97, 103, 104, 119, 122, 125, 125, 128, 139, 140, 146, 147, 154, 156, 173, 175, 176, 182, 182, 187, 195, 195, 196, 201, 202, 216, 229, 442, 444, 450, 451, 455, 460, 469, 472, 590, 601, 605, 608, 611, 612, 614, 619, 629, 631, 648, 649, 986, 990, 991, 996, 1063, 1087, 1090, 1108, 1108, 1129, 1156, 1159, 1161, 1179, 1190, 1244], "ζ = 1/4*": [32, 44, 56, 57, 69, 76, 77, 83, 93, 97, 105, 106, 117, 120, 125, 129, 134, 142, 145, 160, 161, 163, 169, 170, 173, 173, 173, 183, 184, 188, 189, 197, 201, 208, 210, 221, 441, 445, 446, 451, 458, 463, 466, 476, 593, 601, 604, 605, 611, 615, 616, 618, 629, 631, 646, 646, 986, 989, 990, 993, 1075, 1093, 1094, 1107, 1113, 1134, 1153, 1156, 1163, 1175, 1189, 1231], "ζ = 1/2": [59, 59, 69, 69, 76, 76, 90, 90, 101, 101, 101, 101, 115, 115, 130, 130, 143, 143, 148, 148, 159, 159, 166, 166, 182, 182, 191, 191, 192, 192, 197, 197, 201, 201, 203, 203, 441, 441, 448, 448, 456, 456, 477, 477, 598, 598, 603, 603, 614, 614, 618, 618, 630, 630, 643, 643, 988, 988, 989, 989, 1090, 1090, 1101, 1101, 1132, 1132, 1148, 1148, 1166, 1166, 1206, 1206]}, "(0, 0, ζ)": {"ζ = 0": [-11, 0, 0, 0, 42, 53, 66, 79, 87, 98, 98, 104, 121, 125, 126, 129, 138, 140, 145, 146, 147, 150, 153, 155, 173, 176, 182, 183, 186, 195, 195, 198, 201, 212, 215, 243, 442, 444, 451, 451, 455, 460, 469, 472, 590, 594, 605, 609, 612, 614, 617, 619, 629, 632, 649, 649, 986, 992, 992, 996, 1062, 1063, 1087, 1089, 1109, 1129, 1156, 1160, 1179, 1190, 1191, 1250], "ζ = 1/12*": [-12, 13, 13, 23, 44, 52, 65, 78, 87, 94, 98, 108, 122, 125, 126, 129, 139, 140, 145, 146, 146, 150, 154, 155, 173, 176, 180, 184, 187, 193, 196, 198, 200, 213, 215, 242, 442, 444, 451, 451, 454, 461, 469, 472, 590, 594, 605, 609, 612, 614, 617, 619, 629, 631, 649, 649, 987, 992, 992, 996, 1063, 1063, 1087, 1089, 1109, 1128, 1157, 1160, 1178, 1190, 1192, 1249], "ζ = 1/4*": [7, 29, 39, 47, 58, 60, 64, 75, 86, 91, 99, 118, 121, 123, 125, 129, 140, 142, 144, 145, 148, 153, 155, 156, 169, 171, 175, 182, 189, 192, 194, 194, 203, 212, 217, 235, 441, 442, 451, 452, 453, 464, 466, 471, 592, 595, 606, 608, 611, 613, 617, 619, 629, 631, 649, 649, 988, 992, 992, 995, 1064, 1064, 1086, 1087, 1111, 1124, 1161, 1163, 1175, 1189, 1202, 1241], "ζ = 1/2": [31, 31, 46, 46, 68, 68, 73, 73, 98, 98, 109, 109, 119, 119, 127, 127, 141, 141, 147, 147, 152, 152, 158, 158, 166, 166, 173, 173, 185, 185, 199, 199, 210, 210, 219, 219, 440, 440, 450, 450, 460, 460, 468, 468, 595, 595, 607, 607, 611, 611, 618, 618, 630, 630, 650, 650, 991, 991, 992, 992, 1066, 1066, 1085, 1085, 1116, 1116, 1164, 1164, 1181, 1181, 1222, 1222]}}, "density_of_states": {"bin_width_cm-1": 100, "percent_of_modes": [13, 31, 5, 0, 11, 3, 14, 0, 0, 6, 5, 9, 2], "percent_imaginary": "<0.1"}, "mean_frequency_cm-1": null, "zero_point_energy_meV_per_atom": null, "vibrational_entropy_J_per_K_mol_atoms": null, "isochoric_heat_capacity_J_per_K_mol_atoms": null}, "measured": ["Measured: highest zone-centre phonon 1190 cm⁻¹ (295 K, Raman spectroscopy)."], "structure": {"cell": {"a": 8.361, "b": 5.353, "c": 6.883}, "sites": [["Sr", "4c", 0.1838, 0.25, 0.1572], ["S", "4c", 0.0629, 0.25, 0.6842], ["O", "4c", 0.1952, 0.25, 0.542], ["O", "4c", 0.4057, 0.25, 0.9095], ["O", "8d", 0.0781, 0.0249, 0.8104]], "relaxed_in": "r²SCAN", "starting_structure": "a measured one from the Crystallography Open Database"}, "ground_state": {"method": "r²SCAN", "program": "our DFT code", "energy_above_hull_meV_per_atom": 0, "magnetic_order": "none"}, "notes_on_the_results": {"notes": ["The force constants are from frozen waves at 8 distinct wavevectors, on a superlattice that is at least 10 Å across. One more wave was calculated, where the interpolation was imaginary.", "It isn't settled whether any mode is imaginary. The lowest calculated mode is 13i cm⁻¹ at q = (0, 0, 1/8). That mode's stiffness is within the calculation's noise of zero. It has 59% of its kinetic energy on Sr and 36% on O, and moves the atoms mostly along b. O moves furthest.", "The sums over the modes don't count as values, since they need every mode to be real, which is in doubt. With every imaginary mode taken as a real one of the same size, the sums over the zone give a mean frequency of 467 cm⁻¹, a zero-point energy of 86.9 meV per atom, and at 298 K an entropy of 21.1 and a heat capacity of 16.7 J/(K·mol of atoms). The lowest gap in the spectrum runs from 260 to 439 cm⁻¹.", "The dispersion's lines are in the reciprocal axes of the conventional cell, and run from Γ up to the wave that doubles the primitive cell. A point with * is interpolated, which is least sure for the lowest branches, and can make a real mode imaginary. At ζ = 0 the longitudinal modes have their shift for that direction. Here the interpolation may well make the lowest modes too soft."]}, "run_times": {"this_property": ["Our DFT code, r²SCAN single point, 2 runs (24 atoms): 24 s (64 k-points) and 43 s (120 k-points) on 4 vCPUs (AMD EPYC).", "Our DFT code, r²SCAN single point, 104 runs: from 11 s (24 atoms, 64 k-points) to 4.9 min (192 atoms, 15 k-points) on 16 vCPUs (AMD EPYC), summing to 87 min.", "Our DFT code, r²SCAN DFPT permittivity and Born charges with their ground state (24 atoms, 36 k-points, further k-points of its own for the field's response): 15 s on 16 vCPUs (AMD EPYC).", "phonopy, phonon spectrum and thermal properties from given force constants (24 atoms): 5 s on 4 vCPUs (AMD EPYC).", "phonopy, phonon density of states from given force constants (24 atoms): 3 s on 4 vCPUs (Intel Xeon).", "phonopy, phonon dispersion from given force constants (24 atoms): 2 s on 4 vCPUs (Intel Xeon).", "Together these used 23 vCPU-hours."]}}